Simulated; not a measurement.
{"material": "Mg(0001) on Ni₂Si(101) (Co₂Si structure)", "family": "metal films on ceramics with which they would react", "design": {"metal": "Mg(0001)", "substrate": "Ni2Si(101)"}, "interface": "Mg(0001) on Ni₂Si(101) (Co₂Si structure)", "metal_structure": "hcp", "model": "A clean film on a clean face, at 0 K. It is strained to a common cell with at least six of its atoms to a layer, and never to a smaller one or a multiple of that, even where the two lattices match, so it usually meets the face at many different sites. The work of adhesion is the work to part them, or twice the metal's surface energy if that is less. The contact angle follows from it by the Young–Dupré equation.", "method": "r²SCAN+rVV10 with PAW at 450 eV, in the DFT code. The learned potential PET-MAD searched for the face's reconstruction and the film's placing, and DFT relaxed the lowest that it found, with the ceramic's lower half held and the film's outer layers rigid. There is no dipole correction. Each material's crystal and surface energy, and an insulator's band edges, were calculated once beforehand, and aren't among this design's timed runs.", "check_against_measurements": {"summary": "This method failed its check. On 45 pairs that would react, changes in the work of adhesion were 1.3 J/m² from those of liquid drops, mostly read at second hand, where 0.45 was allowed and predicting none gives 0.94. Under half of the large changes had the right sign. The drops' works were divided by 0.78, for temperature. A real drop lies on the products of its reaction, while this film lies on the unreacted crystal. The angle was not scored, and the height and any barrier are unchecked.", "properties": {}}, "work_of_adhesion_J_per_m2": 1.33, "work_to_part_J_per_m2": 2.48, "work_to_part_before_sides_relax_J_per_m2": 2.77, "work_to_part_by_PET_MAD_J_per_m2": 2.25, "given_back_as_sides_relax_J_per_m2": {"film": 0.16, "ceramic": 0.12}, "contact_angle_degrees": 0, "metal_surface_energy_J_per_m2": 0.66, "ceramic_surface_energy_mean_of_both_faces_J_per_m2": 2.36, "first_layer_above_highest_ceramic_atom_angstrom": 1.87, "first_layer_to_nearest_ceramic_atom": {"Mg–Si": {"least_angstrom": 2.58, "mean_angstrom": 2.88, "film_atoms": 11, "film_atoms_near_the_least": 6, "near_means_within_angstrom": 0.35}, "Mg–Ni": {"least_angstrom": 2.5, "mean_angstrom": 2.62, "film_atoms": 11, "film_atoms_near_the_least": 10, "near_means_within_angstrom": 0.35}}, "in_the_top_angstrom_of_a_cell_of_the_bare_face": "2 Si and 3 Ni", "area_angstrom2": 94.7, "film_principal_strains": [0.0268, -0.045], "angle_as_laid_between_film_shortest_in_plane_bond_and_face_shortest_repeat_degrees": 14.4, "k_mesh": [3, 3, 1], "crystals": ["Ni₂Si is indexed in Pnma, with a = 4.908 Å, b = 3.693 Å, c = 6.997 Å, as DFT relaxed it. It started from the Crystallography Open Database's entry 2310985, which PET-MAD relaxed first."], "structure_relaxed_by_PET_MAD": {"cell_angstrom": [[-8.547, 0.0, 0.0], [0.0, -11.08, 0.0], [0.0, 0.0, 31.701]], "elements": ["Si", "Si", "Si", "Ni", "Ni", "Ni", "Ni", "Ni", "Ni", "Ni", "Ni", "Ni", "Si", "Si", "Si", "Ni", "Ni", "Ni", "Ni", "Ni", "Ni", "Si", "Si", "Si", "Ni", "Ni", "Ni", "Ni", "Ni", "Ni", "Ni", "Ni", "Ni", "Si", "Si", "Si", "Si", "Si", "Si", "Ni", "Ni", "Ni", "Ni", "Ni", "Ni", "Ni", "Ni", "Ni", "Si", "Si", "Si", "Ni", "Ni", "Ni", "Ni", "Ni", "Ni", "Si", "Si", "Si", "Ni", "Ni", "Ni", "Ni", "Ni", "Ni", "Ni", "Ni", "Ni", "Si", "Si", "Si", "Si", "Si", "Si", "Ni", "Ni", "Ni", "Ni", "Ni", "Ni", "Ni", "Ni", "Ni", "Si", "Si", "Si", "Ni", "Ni", "Ni", "Ni", "Ni", "Ni", "Si", "Si", "Si", "Ni", "Ni", "Ni", "Ni", "Ni", "Ni", "Ni", "Ni", "Ni", "Si", "Si", "Si", "Mg", "Mg", "Mg", "Mg", "Mg", "Mg", "Mg", "Mg", "Mg", "Mg", "Mg", "Mg", "Mg", "Mg", "Mg", "Mg", "Mg", "Mg", "Mg", "Mg", "Mg", "Mg", "Mg", "Mg", "Mg", "Mg", "Mg", "Mg", "Mg", "Mg", "Mg", "Mg", "Mg", "Mg", "Mg", "Mg", "Mg", "Mg", "Mg", "Mg", "Mg", "Mg", "Mg", "Mg"], "positions_angstrom": [[-4.565, -6.465, 5.5], [-4.565, -2.772, 5.5], [-4.565, -10.158, 5.5], [-2.954, -4.619, 5.728], [-2.954, -0.926, 5.728], [-2.954, -8.312, 5.728], [-6.806, -6.465, 6.047], [-6.806, -2.772, 6.047], [-6.806, -10.158, 6.047], [-0.358, -4.619, 5.968], [-0.358, -0.926, 5.968], [-0.358, -8.312, 5.968], [-1.615, -6.465, 5.98], [-1.615, -2.772, 5.98], [-1.615, -10.159, 5.98], [-5.164, -4.618, 6.659], [-5.164, -0.925, 6.659], [-5.164, -8.312, 6.659], [-3.466, -6.464, 7.516], [-3.466, -2.771, 7.516], [-3.466, -10.158, 7.516], [-7.253, -4.617, 7.457], [-7.253, -0.924, 7.457], [-7.253, -8.311, 7.457], [-0.068, -6.464, 7.761], [-0.068, -2.771, 7.761], [-0.068, -10.157, 7.761], [-1.872, -4.617, 7.993], [-1.872, -0.924, 7.993], [-1.872, -8.31, 7.993], [-5.942, -6.464, 8.396], [-5.942, -2.771, 8.396], [-5.942, -10.157, 8.396], [-4.159, -4.617, 8.668], [-4.159, -0.924, 8.668], [-4.159, -8.31, 8.668], [-1.65, -6.463, 9.381], [-1.65, -2.77, 9.381], [-1.65, -10.157, 9.381], [-8.43, -4.617, 9.55], [-8.43, -0.924, 9.55], [-8.43, -8.31, 9.55], [-3.958, -6.463, 10.061], [-3.958, -2.77, 10.061], [-3.958, -10.157, 10.061], [-5.89, -4.617, 10.109], [-5.89, -0.924, 10.109], [-5.89, -8.31, 10.109], [-7.248, -6.463, 10.306], [-7.248, -2.77, 10.306], [-7.248, -10.156, 10.306], [-2.325, -4.616, 10.574], [-2.325, -0.923, 10.574], [-2.325, -8.31, 10.574], [-0.708, -6.454, 11.467], [-0.714, -2.771, 11.469], [-0.711, -10.155, 11.473], [-4.289, -4.61, 11.78], [-4.298, -0.929, 11.767], [-4.289, -8.312, 11.785], [-5.653, -6.458, 11.971], [-5.662, -2.773, 11.945], [-5.656, -10.159, 11.964], [-7.594, -4.609, 11.961], [-7.594, -0.938, 11.953], [-7.593, -8.287, 11.95], [-3.065, -6.46, 12.421], [-3.089, -2.758, 12.457], [-3.088, -10.179, 12.441], [-1.337, -4.612, 12.706], [-1.368, -0.93, 12.702], [-1.351, -8.298, 12.697], [-7.522, -6.436, 13.322], [-7.485, -2.79, 13.344], [-7.532, -10.137, 13.279], [-5.699, -4.587, 13.682], [-5.67, -0.948, 13.68], [-5.694, -8.311, 13.685], [-1.263, -6.454, 14.157], [-1.244, -2.776, 14.14], [-1.252, -10.148, 14.106], [-3.061, -4.613, 14.21], [-3.065, -0.942, 14.269], [-3.101, -8.324, 14.19], [-4.381, -6.47, 14.448], [-4.362, -2.763, 14.577], [-4.372, -10.194, 14.516], [-8.141, -4.616, 14.588], [-8.135, -0.916, 14.45], [-8.145, -8.282, 14.497], [-6.436, -6.44, 15.332], [-6.448, -2.735, 15.385], [-6.47, -10.152, 15.288], [-1.528, -4.628, 15.945], [-1.403, -0.924, 15.894], [-1.516, -8.285, 15.858], [-2.866, -6.514, 16.181], [-2.778, -2.736, 16.257], [-2.771, -10.232, 16.171], [-4.735, -4.643, 16.003], [-4.885, -0.894, 16.111], [-4.752, -8.41, 16.075], [-0.15, -6.437, 16.505], [-0.114, -2.778, 16.413], [-0.135, -10.028, 16.376], [-6.94, -4.589, 16.564], [-7.207, -0.838, 16.498], [-7.008, -8.27, 16.468], [-10.645, -6.009, 18.53], [-7.811, -5.294, 18.867], [-12.784, -3.825, 18.328], [-11.646, -8.831, 18.25], [-8.565, -8.228, 18.556], [-13.738, -6.637, 17.874], [-12.046, -11.965, 18.246], [-9.082, -11.215, 18.537], [-14.442, -10.125, 18.07], [-9.917, -14.113, 18.576], [-6.797, -13.467, 18.492], [-12.061, -7.257, 20.971], [-8.989, -6.347, 21.212], [-14.264, -5.162, 20.966], [-12.812, -10.256, 20.924], [-9.764, -9.317, 21.045], [-6.525, -8.166, 20.842], [-13.518, -13.25, 20.975], [-10.48, -12.297, 21.04], [-7.299, -11.218, 20.984], [-11.217, -4.249, 21.056], [-8.131, -14.288, 21.128], [-10.694, -6.043, 23.638], [-7.586, -5.036, 23.638], [-13.025, -4.028, 23.638], [-11.471, -9.065, 23.638], [-8.363, -8.057, 23.638], [-13.802, -7.05, 23.638], [-12.248, -12.086, 23.638], [-9.14, -11.079, 23.638], [-14.579, -10.072, 23.638], [-9.917, -14.101, 23.638], [-6.809, -13.094, 23.638], [-11.989, -7.386, 26.201], [-8.881, -6.379, 26.201], [-14.32, -5.372, 26.201], [-12.766, -10.408, 26.201], [-9.658, -9.4, 26.201], [-6.55, -8.393, 26.201], [-13.543, -13.429, 26.201], [-10.435, -12.422, 26.201], [-7.327, -11.415, 26.201], [-11.212, -4.364, 26.201], [-8.104, -14.437, 26.201]]}, "structure_relaxed_by_DFT": {"cell_angstrom": [[-8.547, 0.0, 0.0], [0.0, -11.08, 0.0], [0.0, 0.0, 31.701]], "elements": ["Si", "Si", "Si", "Ni", "Ni", "Ni", "Ni", "Ni", "Ni", "Ni", "Ni", "Ni", "Si", "Si", "Si", "Ni", "Ni", "Ni", "Ni", "Ni", "Ni", "Si", "Si", "Si", "Ni", "Ni", "Ni", "Ni", "Ni", "Ni", "Ni", "Ni", "Ni", "Si", "Si", "Si", "Si", "Si", "Si", "Ni", "Ni", "Ni", "Ni", "Ni", "Ni", "Ni", "Ni", "Ni", "Si", "Si", "Si", "Ni", "Ni", "Ni", "Ni", "Ni", "Ni", "Si", "Si", "Si", "Ni", "Ni", "Ni", "Ni", "Ni", "Ni", "Ni", "Ni", "Ni", "Si", "Si", "Si", "Si", "Si", "Si", "Ni", "Ni", "Ni", "Ni", "Ni", "Ni", "Ni", "Ni", "Ni", "Si", "Si", "Si", "Ni", "Ni", "Ni", "Ni", "Ni", "Ni", "Si", "Si", "Si", "Ni", "Ni", "Ni", "Ni", "Ni", "Ni", "Ni", "Ni", "Ni", "Si", "Si", "Si", "Mg", "Mg", "Mg", "Mg", "Mg", "Mg", "Mg", "Mg", "Mg", "Mg", "Mg", "Mg", "Mg", "Mg", "Mg", "Mg", "Mg", "Mg", "Mg", "Mg", "Mg", "Mg", "Mg", "Mg", "Mg", "Mg", "Mg", "Mg", "Mg", "Mg", "Mg", "Mg", "Mg", "Mg", "Mg", "Mg", "Mg", "Mg", "Mg", "Mg", "Mg", "Mg", "Mg", "Mg"], "positions_angstrom": [[-4.565, -6.465, 5.5], [-4.565, -2.772, 5.5], [-4.565, -10.158, 5.5], [-2.954, -4.619, 5.728], [-2.954, -0.926, 5.728], [-2.954, -8.312, 5.728], [-6.806, -6.465, 6.047], [-6.806, -2.772, 6.047], [-6.806, -10.158, 6.047], [-0.358, -4.619, 5.968], [-0.358, -0.926, 5.968], [-0.358, -8.312, 5.968], [-1.615, -6.465, 5.98], [-1.615, -2.772, 5.98], [-1.615, -10.159, 5.98], [-5.164, -4.618, 6.659], [-5.164, -0.925, 6.659], [-5.164, -8.312, 6.659], [-3.466, -6.464, 7.516], [-3.466, -2.771, 7.516], [-3.466, -10.158, 7.516], [-7.253, -4.617, 7.457], [-7.253, -0.924, 7.457], [-7.253, -8.311, 7.457], [-0.068, -6.464, 7.761], [-0.068, -2.771, 7.761], [-0.068, -10.157, 7.761], [-1.872, -4.617, 7.993], [-1.872, -0.924, 7.993], [-1.872, -8.31, 7.993], [-5.942, -6.464, 8.396], [-5.942, -2.771, 8.396], [-5.942, -10.157, 8.396], [-4.159, -4.617, 8.668], [-4.159, -0.924, 8.668], [-4.159, -8.31, 8.668], [-1.65, -6.463, 9.381], [-1.65, -2.77, 9.381], [-1.65, -10.157, 9.381], [-8.43, -4.617, 9.55], [-8.43, -0.924, 9.55], [-8.43, -8.31, 9.55], [-3.958, -6.463, 10.061], [-3.958, -2.77, 10.061], [-3.958, -10.157, 10.061], [-5.89, -4.617, 10.109], [-5.89, -0.924, 10.109], [-5.89, -8.31, 10.109], [-7.248, -6.463, 10.306], [-7.248, -2.77, 10.306], [-7.248, -10.156, 10.306], [-2.325, -4.616, 10.574], [-2.325, -0.923, 10.574], [-2.325, -8.31, 10.574], [-0.711, -6.453, 11.461], [-0.719, -2.768, 11.462], [-0.71, -10.155, 11.463], [-4.294, -4.61, 11.737], [-4.3, -0.928, 11.717], [-4.294, -8.312, 11.735], [-5.654, -6.457, 11.953], [-5.667, -2.771, 11.93], [-5.657, -10.161, 11.941], [-7.608, -4.604, 11.981], [-7.605, -0.934, 11.964], [-7.603, -8.288, 11.961], [-3.101, -6.461, 12.451], [-3.126, -2.756, 12.486], [-3.115, -10.176, 12.465], [-1.363, -4.608, 12.669], [-1.376, -0.927, 12.672], [-1.365, -8.299, 12.664], [-7.463, -6.44, 13.327], [-7.426, -2.78, 13.361], [-7.466, -10.138, 13.296], [-5.638, -4.586, 13.664], [-5.612, -0.944, 13.652], [-5.633, -8.314, 13.66], [-1.195, -6.455, 14.099], [-1.18, -2.769, 14.089], [-1.185, -10.142, 14.054], [-3.016, -4.617, 14.216], [-3.01, -0.934, 14.263], [-3.053, -8.322, 14.19], [-4.348, -6.474, 14.493], [-4.314, -2.76, 14.589], [-4.336, -10.184, 14.522], [-8.103, -4.613, 14.548], [-8.092, -0.91, 14.453], [-8.098, -8.283, 14.482], [-6.415, -6.443, 15.318], [-6.4, -2.724, 15.372], [-6.426, -10.149, 15.286], [-1.477, -4.622, 15.913], [-1.366, -0.922, 15.876], [-1.462, -8.288, 15.824], [-2.803, -6.515, 16.153], [-2.726, -2.736, 16.24], [-2.716, -10.214, 16.135], [-4.703, -4.646, 15.996], [-4.812, -0.885, 16.072], [-4.718, -8.393, 16.06], [-0.13, -6.434, 16.489], [-0.073, -2.78, 16.389], [-0.101, -10.037, 16.354], [-6.921, -4.588, 16.517], [-7.134, -0.846, 16.493], [-6.977, -8.271, 16.462], [-10.645, -5.994, 18.502], [-7.797, -5.31, 18.83], [-12.757, -3.788, 18.306], [-11.613, -8.846, 18.234], [-8.582, -8.225, 18.534], [-13.692, -6.624, 17.879], [-12.0, -11.951, 18.226], [-9.05, -11.214, 18.527], [-14.436, -10.115, 18.097], [-9.886, -14.11, 18.548], [-6.803, -13.479, 18.526], [-12.049, -7.274, 20.953], [-8.994, -6.36, 21.177], [-14.266, -5.18, 20.94], [-12.802, -10.278, 20.917], [-9.754, -9.336, 21.03], [-6.529, -8.192, 20.829], [-13.512, -13.275, 20.957], [-10.47, -12.316, 21.01], [-7.295, -11.254, 20.98], [-11.214, -4.266, 21.017], [-8.143, -14.32, 21.108], [-10.707, -6.049, 23.58], [-7.599, -5.042, 23.58], [-13.038, -4.035, 23.58], [-11.484, -9.071, 23.58], [-8.376, -8.064, 23.58], [-13.815, -7.056, 23.58], [-12.261, -12.093, 23.58], [-9.153, -11.085, 23.58], [-14.592, -10.078, 23.58], [-9.93, -14.107, 23.58], [-6.822, -13.1, 23.58], [-12.002, -7.392, 26.143], [-8.894, -6.385, 26.143], [-14.333, -5.378, 26.143], [-12.779, -10.414, 26.143], [-9.671, -9.407, 26.143], [-6.563, -8.399, 26.143], [-13.556, -13.436, 26.143], [-10.448, -12.428, 26.143], [-7.34, -11.421, 26.143], [-11.225, -4.37, 26.143], [-8.117, -14.443, 26.143]]}, "work_of_adhesion_is_capped": "The calculated work to part is larger than the metal's own work of cohesion, so the work of adhesion is the latter. The work to part is the interface's, and a margin of under about 0.1 J/m² doesn't settle which would break first.", "notes_on_the_results": {"warnings": ["By PET-MAD's energies of known phases, these two would react, by 0.12 eV an atom. This is their contact before any new phase has grown."]}, "run_times": ["search of a film's placings with PET-MAD (152 atoms): 94 s on 16 vCPUs (AMD EPYC).", "r²SCAN+rVV10 relaxation of a slab, 5 runs (44 to 152 atoms): 24 to 560 s each on 16 vCPUs (AMD EPYC, Intel Xeon)."]}